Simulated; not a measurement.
{"formula": "VCoRhZn", "space_group": "P4mm", "property": "relaxed structure and formation energy", "method": {"name": "r²SCAN", "program": "dft", "known_error": "On magnetic metals in our tests, it missed measured formation enthalpies by 0.08 eV per atom and volumes by 2% on average. Its competing phases and elements may have used any of our builds. Put on one zero, their energies agreed within 0.13 meV per atom in nine of ten, but about one magnetic run in fifty ended in another state."}, "notes": ["A learned potential took the relaxation's first steps, and DFT finished it. No distortion of lower symmetry was looked for, except any that an order of spins or orbitals brings, so the crystal may be unstable against one.", "The hull is built from a list of measured and predicted phases of these elements, in the same method. Most of those were relaxed by a learned potential and then loosely by DFT, which in a few left the potential's cell as it was.", "In our tests the cohesive energies of 22 transition metals missed by 0.4 eV per atom on average, and a compound carries its elements' errors in proportion.", "The states at the Fermi level are averaged over about 0.1 eV.", "Our list of phases has no other structure of this formula, so none was compared.", "r²SCAN puts the magnetic metals Cr, Fe and Co too low in energy beside many of their compounds, so one that has been made can seem unstable, most of all where that element is among its competing phases. In our tests, the formation energies of CoSb, Co₂P, Zr₂Co, HfCo₂, FeGe, FeSi and Cr₃Si lay about 0.1 to 0.2 eV per atom above measured ones, but those of Pt's alloys with Cr or Fe (CrPt₃, FePt, FePt₃ and Fe₃Pt) lay about as far below.", "r²SCAN can give a metal moments that are too large, or that the real one lacks, and can choose the wrong order."], "caution": "Some of these results are doubtful; see the notes after them.", "values": {"formation_energy_eV_per_atom": -0.306, "energy_above_hull_meV_per_atom": 37, "cohesive_energy_eV_per_atom": 4.38, "band_gap_eV": 0.0, "states_at_fermi_level_per_eV_per_atom": 0.58, "unenhanced_sommerfeld_coefficient_mJ_per_K2_per_mol_of_atoms": 1.36, "density_g_per_cm3": 9.09, "volume_Å3_per_atom": 12.71, "magnetic_order": "antiferromagnetic", "kind_of_order_is_decided_in_this_method": true, "net_moment_μB_per_formula_unit": 0.0, "dimensions_of_bonding": 3, "is_polar": true, "nearest_neighbours_Å": {"V–Co": 2.48, "Co–Zn": 2.53, "V–Rh": 2.54}, "neighbours": {"V": "4 Co at 2.48 Å, 4 Rh at 2.54 Å, 1 Zn at 2.80 Å and 4 V at 2.93 Å", "Co": "4 V at 2.48 Å, 4 Zn at 2.53 Å, 1 Rh at 2.83 Å and 4 Co at 2.93 Å", "Rh": "4 V at 2.54 Å, 4 Zn at 2.64 Å, 1 Co at 2.83 Å and 4 Rh at 2.93 Å", "Zn": "4 Co at 2.53 Å, 4 Rh at 2.64 Å, 1 V at 2.80 Å and 4 Zn at 2.93 Å"}, "lowest_mixture_of_other_formulas": [{"formula": "VRh3Zn2", "space_group": "Cmmm", "share_of_atoms": 0.5, "formation_energy_eV_per_atom": -0.531, "structure_is_by_analogy": true}, {"formula": "VCo2Zn", "space_group": "Fm-3m", "share_of_atoms": 0.333, "formation_energy_eV_per_atom": -0.155, "structure_is_from": "the Materials Project"}, {"formula": "VCo", "space_group": "Pm-3m", "share_of_atoms": 0.167, "formation_energy_eV_per_atom": -0.155, "structure_is_from": "the Materials Project"}], "energy_above_that_mixture_meV_per_atom": 37}, "structure": {"cell": {"a": 2.935, "c": 5.902}, "sites": [["V", "1a", 0, 0, 0], ["Co", "1b", 0.5, 0.5, 0.2307], ["Rh", "1b", 0.5, 0.5, 0.7516], ["Zn", "1a", 0, 0, 0.4745]], "relaxed_in": "r²SCAN", "before_relaxation": {"source": "a calculated one from the Alexandria database", "space_group": "P4mm", "cell": {"a": 2.971, "c": 5.829}, "sites": [["V", "1a", 0, 0, 0], ["Co", "1b", 0.5, 0.5, 0.2183], ["Rh", "1b", 0.5, 0.5, 0.7395], ["Zn", "1a", 0, 0, 0.4661]]}}, "notes_on_the_results": {"notes": ["The formation energy is relative to bcc V, ferromagnetic fcc Co (lower in r²SCAN than its usual form), fcc Rh and hcp Zn.", "In its magnetic order, a distortion strains the crystal by up to 0.3%, which is averaged out in the structure that is given."]}, "run_times": {"relaxation_and_ground_state": ["The learned potential PET-OMat, first guess at the structure, which DFT may not use (4 atoms): 8 s on 4 vCPUs (Intel Xeon).", "r²SCAN single point, 12 runs: from 9 s (4 atoms, 968 k-points, light settings) to 32 s (8 atoms, 512 k-points, spin-polarised, light settings) on 4 vCPUs, summing to 3.6 min.", "r²SCAN single point, 3 runs (spin-polarised): from 15 s (8 atoms, 882 k-points) to 29 s (16 atoms, 250 k-points, light settings) on 16 vCPUs (AMD EPYC), summing to 68 s.", "r²SCAN relaxation (4 atoms, 810 k-points, spin-polarised, 9 steps): 43 s on 4 vCPUs (Intel Xeon).", "r²SCAN relaxation, 3 runs (spin-polarised): from 18 s (8 atoms, 400 k-points, 5 steps) to 29 s (16 atoms, 225 k-points, 6 steps) on 16 vCPUs (AMD EPYC), summing to 68 s.", "r²SCAN single point with band energies (8 atoms, 882 k-points, bands at 348 k-points, spin-polarised): 21 s on 16 vCPUs (AMD EPYC).", "Together these used 60 vCPU-minutes."]}}